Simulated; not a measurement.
{"formula": "Pb2In(PO4)(P2O7)", "space_group": "P2_1/c", "property": "orbital make-up of the electronic states", "method": {"name": "r²SCAN, with Löwdin's projections of the states", "program": "our DFT code", "known_error": "In our tests on 61 crystals, our DFT code and VASP agreed within 0.05 eV on a centre and 1 point on a share nine times in ten, but another choice of orbitals often changes a share by 10 to 60% of itself, and typically moves a centre by 0.1 eV, or by 0.3 for an early metal's d and 0.7 for a metal's p."}, "notes": ["Our DFT code projects the states on free atoms' orbitals, made orthogonal by Löwdin's method, and our own script averages over energy, so counts and shares are approximate.", "A shell's centre is the mean energy of the middle 80% of its filled states, over all its element's atoms, and its marks are the means around their 10% and 90% points. Its count includes its share of the bonds, so a formally empty shell has one too.", "What a shell has below the lowest energy that is counted, as in the 2s bands of N, O and F, is left out, so its count can be short.", "Energies are from the valence-band top, and states are counted down to −12 eV, or −17 for Pb 6s and In 5s. A shell may have gaps between its marks, so its centre is a mean and needn't be a level. Weight in a distant band can pull a mark far out, and the centre too.", "The shares of the highest filled and the lowest empty state are means over any states that are degenerate with them. Those within 0.3 eV can differ, since a flatter band nearby can outweigh that state.", "The rest of the states lies in shells that aren't named, such as most elements' outer s, or in no orbital, as between the atoms.", "These states are calculated without spin–orbit coupling, which would split In 5p and Pb 6p.", "The remaining notes are on the crystal's structure and ground state.", "The gap in r²SCAN is typically 20 to 30% too narrow, by our tests.", "With spin–orbit coupling a gap in r²SCAN is usually too narrow, so it needn't be nearer the real one than the gap without."], "caution": "The crystal's structure or ground state is in some doubt; see the notes after the results.", "structure": {"cell": {"a": 6.635, "b": 7.07, "c": 20.062, "beta": 99.7}, "sites": [["Pb", "4e", 0.1665, 0.0272, 0.268], ["Pb", "4e", 0.1719, 0.1226, 0.5755], ["In", "4e", 0.4479, 0.6299, 0.6213], ["P", "4e", 0.0675, 0.1399, 0.9096], ["P", "4e", 0.3154, 0.6957, 0.4543], ["P", "4e", 0.3191, 0.5317, 0.2262], ["O", "4e", 0.0196, 0.1897, 0.4494], ["O", "4e", 0.1282, 0.5411, 0.6261], ["O", "4e", 0.1742, 0.6689, 0.9114], ["O", "4e", 0.1827, 0.6801, 0.251], ["O", "4e", 0.1846, 0.5063, 0.4649], ["O", "4e", 0.1883, 0.1439, 0.7028], ["O", "4e", 0.2166, 0.1792, 0.8608], ["O", "4e", 0.3934, 0.7337, 0.0257], ["O", "4e", 0.4093, 0.5993, 0.163], ["O", "4e", 0.4931, 0.5164, 0.7203], ["O", "4e", 0.4942, 0.6354, 0.42]], "relaxed_in": "r²SCAN", "starting_structure": "a calculated one from the Materials Project"}, "values": {"filled_shells": {"Pb 6s": {"electrons_per_atom": 1.9, "centre_eV": -4.65, "lower_mark_eV": -7.3, "upper_mark_eV": -0.3}, "Pb 6p": {"electrons_per_atom": 0.8, "centre_eV": -3.34, "lower_mark_eV": -6.1, "upper_mark_eV": -1.1}, "In 5s": {"electrons_per_atom": 0.5, "centre_eV": -6.46, "lower_mark_eV": -8.4, "upper_mark_eV": -2.7}, "In 5p": {"electrons_per_atom": 0.8, "centre_eV": -4.99, "lower_mark_eV": -7.6, "upper_mark_eV": -2.1}, "P 3p": {"electrons_per_atom": 1.1, "centre_eV": -5.1, "lower_mark_eV": -8.1, "upper_mark_eV": -2.6}, "O 2p": {"electrons_per_atom": 5.0, "centre_eV": -2.83, "lower_mark_eV": -6.5, "upper_mark_eV": -0.6}}, "shares_within_0.3_eV_of_the_valence_band_top_percent": {"O 2p": 80, "Pb 6s": 15, "Pb 6p": 2, "P 3p": 1, "the rest": 2}, "shares_within_0.3_eV_of_the_conduction_band_bottom_percent": {"Pb 6p": 45, "In 5s": 20, "O 2p": 9, "P 3p": 3, "In 5p": 2, "Pb 6s": 1, "the rest": 19}, "shares_of_the_highest_filled_state_percent": {"O 2p": 77, "Pb 6s": 18, "Pb 6p": 3, "the rest": 2}, "shares_of_the_lowest_empty_state_percent": {"Pb 6p": 44, "In 5s": 21, "O 2p": 10, "P 3p": 2, "In 5p": 1, "Pb 6s": 1, "the rest": 22}}, "ground_state": {"method": "r²SCAN", "program": "our DFT code", "energy_above_hull_meV_per_atom": 0, "magnetic_order": "none"}, "notes_on_the_results": {"notes": ["The remaining notes are on the crystal's structure and ground state.", "The ground state's band edges weren't searched for again with spin–orbit coupling, so its gap with that may be too wide."]}, "run_times": {"this_property": ["Our DFT code, r²SCAN single point with density of states (68 atoms, 48 k-points, 216-point k-mesh for the density of states): 4.9 min on 16 vCPUs (AMD EPYC)."]}}